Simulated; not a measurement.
{"formula": "C18H18Eu2N2O22", "space_group": "P-1", "property": "effective masses", "method": {"name": "r²SCAN+rVV10 without spin–orbit coupling or phonons, as the bare bands' conductivity masses, averaged over each edge's carriers at 300 K", "program": "The DFT code and BoltzTraP2 26.3.1"}, "notes": ["A carrier's mass is the harmonic mean over directions.", "The distance to the next band is the least at one k-point, among the states within 0.1 eV of the edge.", "A density-of-states mass is that of one band with both spins which would hold as many carriers.", "Spin–orbit coupling on its heavy atoms can change the masses markedly.", "The moments are held in their order, which a real crystal may have lost at 300 K. Another order, even of nearly the same energy, can halve or double a heavy mass.", "Values are capped at 50 mₑ. A heavier mass is only rough, and the interpolation's noise can make it far too light.", "Coordinates of k are in the reciprocal axes of the conventional cell.", "The remaining notes are on the crystal's structure and ground state.", "r²SCAN puts Eu's filled 4f levels too high, which narrows the gap of a compound of divalent Eu or closes it, and its volume can be 5% too small. It also binds trivalent Eu too weakly, by about 0.6 eV for each Eu atom beyond its usual error, in our test against measurement.", "Beside the open 4f shell of trivalent Ce, Eu or Yb, the gap in r²SCAN+rVV10 usually opens at the 4f levels, and was 4 to 8 times too narrow in our tests on five oxides.", "r²SCAN+rVV10 can choose the wrong magnetic order, or give one to a crystal that really has none."], "caution": "Some of these results are doubtful; see the notes after them.", "structure": {"cell": {"a": 7.596, "b": 8.03, "c": 10.493, "alpha": 104.2, "beta": 101.05, "gamma": 92.85}, "sites": [["N", "2i", 0.163, 0.1138, 0.1783], ["H", "2i", 0.1258, 0.1281, 0.2723], ["H", "2i", 0.1379, 0.3701, 0.1865], ["H", "2i", 0.1847, 0.8558, 0.1684], ["H", "2i", 0.2646, 0.6775, 0.9701], ["H", "2i", 0.3291, 0.059, 0.8526], ["H", "2i", 0.302, 0.6048, 0.3464], ["H", "2i", 0.3129, 0.6061, 0.2001], ["H", "2i", 0.3812, 0.6928, 0.7793], ["H", "2i", 0.4623, 0.6936, 0.6524], ["Eu", "2i", 0.3028, 0.3168, 0.6282], ["C", "2i", 0.009, 0.0011, 0.4285], ["C", "2i", 0.0472, 0.5008, 0.4407], ["C", "2i", 0.1778, 0.2516, 0.1302], ["C", "2i", 0.2014, 0.9563, 0.1179], ["C", "2i", 0.2416, 0.2349, 0.0127], ["C", "2i", 0.258, 0.931, 0.9963], ["C", "2i", 0.2724, 0.3908, 0.9624], ["C", "2i", 0.2814, 0.0746, 0.9456], ["C", "2i", 0.477, 0.9526, 0.5521], ["O", "2i", 0.0446, 0.4694, 0.6621], ["O", "2i", 0.0581, 0.1257, 0.6662], ["O", "2i", 0.094, 0.1365, 0.4205], ["O", "2i", 0.2103, 0.472, 0.4559], ["O", "2i", 0.2278, 0.5315, 0.0266], ["O", "2i", 0.2901, 0.7774, 0.9276], ["O", "2i", 0.3434, 0.3735, 0.8622], ["O", "2i", 0.3588, 0.6686, 0.2943], ["O", "2i", 0.385, 0.0258, 0.6316], ["O", "2i", 0.4376, 0.6224, 0.7121], ["O", "2i", 0.4637, 0.1919, 0.4519]], "relaxed_in": "r²SCAN+rVV10", "starting_structure": "a measured one from the Crystallography Open Database"}, "values": {"electron_mass_mₑ": 27, "electron_masses_by_direction_mₑ": {"at 3° from b": 9.3, "at 6° from a": "over 50", "normal to the ab plane": "over 50"}, "electron_mass_within_layers_mₑ": 18, "electron_density_of_states_mass_mₑ": 8.8, "effective_density_of_conduction_states_at_300_K_per_cm3": 6.5e+20, "conduction_bottom_at": "zone-boundary point k = (0, 0, 0.5)", "distance_to_the_next_conduction_band_of_its_spin_eV": 0.0, "distance_to_the_conduction_bottom_of_the_other_spin_eV": 2.51, "hole_mass_mₑ": 9.0, "hole_masses_by_direction_mₑ": {"at 3° from [1−10]": 3.4, "along [110]": 32, "normal to the ab plane": "over 50"}, "hole_mass_within_layers_mₑ": 6.1, "hole_density_of_states_mass_mₑ": 5.2, "effective_density_of_valence_states_at_300_K_per_cm3": 3e+20, "valence_top_at": "Γ", "distance_to_the_next_valence_band_of_its_spin_eV": 0.05, "distance_to_the_valence_top_of_the_other_spin_eV": 0.13}, "ground_state": {"method": "r²SCAN+rVV10", "program": "dft", "energy_above_hull_meV_per_atom": 115, "magnetic_order": "ferromagnetic", "kind_of_order_is_decided_in_this_method": false}, "notes_on_the_results": {"notes": ["The conduction band comes within 0.02 eV of its bottom at Γ too.", "Electrons, whose edge lies at the zone-boundary point k = (0, 0, 0.5): 9.31 mₑ at 3° from b, 180 at 6° from a and 7700 normal to the ab plane, with a harmonic mean of 26.5. Within the layers the mass runs from 9.31 mₑ at 3° from b to 180 at 6° from a, with a harmonic mean of 17.7, or 15.7 with the heavier counted as 50. Their band comes within 0.02 eV of that edge at Γ, where the gap counts as direct. Their density-of-states mass, that of one band with both spins which would hold as many carriers as all their valleys do, is 8.80 mₑ. At the edge's own wavevector, the next band of its spin lies 0.14 eV higher. Among the states within 0.1 eV of the edge, that vertical distance falls to zero. The other spin's edge lies about 2.51 eV higher.", "Holes, whose edge lies at Γ: 3.39 mₑ at 3° from [1−10], 31.9 along [110] and 170 normal to the ab plane, with a harmonic mean of 9.04. Within the layers the mass runs from 3.39 mₑ at 3° from [1−10] to 31.9 along [110], with a harmonic mean of 6.14. Their density-of-states mass, that of one band with both spins which would hold as many carriers as all their valleys do, is 5.18 mₑ. At the edge's own wavevector, the next band of its spin lies 0.10 eV lower. Among the states within 0.1 eV of the edge, that vertical distance falls to about 0.05 eV. The other spin's edge lies about 0.13 eV lower.", "HSE06 puts the conduction bottom at zone-boundary point k = (0.5, 0, 0), so the electrons' masses may differ from these.", "HSE06 puts the valence top at zone-boundary point k = (0.5, 0, 0), so the holes' masses may differ from these.", "The gap of these bands, 0.50 eV, is well under HSE06's, 2.82, so their edges may be other states than the real ones, or have other shapes.", "The remaining notes are on the crystal's structure and ground state.", "Its Eu has a moment of about 6 μB, which marks it as trivalent, or nearly so. The real trivalent ion has no moment in its ground state, since its orbital moment, which is left out here, cancels its spin. r²SCAN+rVV10 also puts its one empty majority-spin 4f level at or just above the Fermi level, which closes any real gap or makes it far too narrow.", "The magnetic order is undecided, since the lowest states are too close to rank with confidence."], "on_the_method": {"known_error": "We have no test on magnets or on bands as narrow as its electrons' and holes', whose masses depend strongly on the functional, and whose real carriers often hop as small polarons."}}, "run_times": {"this_property": ["r²SCAN+rVV10 single point with band energies, 4 runs (62 atoms, 80 k-points, spin-polarised): from 80 s (bands at 51 k-points) to 4.6 min (bands at 320 k-points) on 16 vCPUs (AMD EPYC), summing to 12 min.", "BoltzTraP2, band interpolation and Boltzmann transport (62 atoms, 18 bands, 312 irreducible k-points): 4 s on 4 vCPUs (Intel Xeon).", "Together these used 3.2 vCPU-hours."]}}